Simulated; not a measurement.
{"material": "amorphous Si₆₅N₃₅ at 2.564 g/cm³", "family": "covalent amorphous films", "design": {"base": "Si", "second": "N", "second_percent": 35, "third": null, "third_percent": 0, "fourth": null, "fourth_percent": 0, "packing": 96}, "nominal_atomic_percent": {"N": 35.0, "Si": 65.0}, "method": "One cell of this glass, which learned potentials quenched from the melt and DFT then relaxed. One cell's values scatter about the glass's. Springs hindered gas molecules from forming while it was hot, and where there is Si they also hinder any O from bonding to C or H. The density is an input. So fast a quench leaves far more dangling bonds than a real film has, and the composition may really crystallise or unmix. VASP then calculated the cells in r²SCAN+rVV10 at one k-point, without spin. A cell counts as relaxed if no force is over 0.15 eV/Å. A learned potential proposes how the ions follow a strain or a field, and directions in which it slides are pinned. That can leave one cell's modulus a fifth too high. The moduli are Voigt's averages, an upper bound. Neighbours are counted within 0.4 Å of the sum of their covalent radii but not across four-membered rings, and their means are over the atoms other than hydrogen. The mean bond length averages each kind of bond's median, and leaves out bonds to hydrogen. The formation energy is from the elements' crystals and molecules, whose runs had their own cutoff and k-meshes, with no correction. The electrons' responses are plain r²SCAN's. The spectrum is of independent electrons on a finer mesh, with the empty bands raised by HSE06's shift. The index is at 633 nm, from ε∞ in a finite field, with that spectrum's dispersion. A defect's absorption can pull a cell's index below √ε∞.", "check_against_measurements": {"summary": "Against measurements on deposited films, at their measured densities, this method's mean error, and its root-mean-square error in a change, were: Young's modulus 15% high and 31% (9 cases, and 4 with no value); index 31% high and 76% (10 cases, and 7 with no value); dielectric constant κ 4% low and 23% (13 cases, and 1 with no value). Over amorphous materials of all sorts, they were 1% high and 2% for 50 bond lengths, and 1% high and 13% for 53 coordination numbers. The index did no better than predicting no change. No formation energy or thermal conductivity was compared.", "properties": {"Young's modulus": {"bar": "missed, with an error in a change of 31%, against a bar of 22% and 143% for predicting no change", "least_change_taken_as_resolved": "37%"}, "dielectric constant κ": {"bar": "missed, with an error in a change of 23%, against a bar of 15% and 40% for predicting no change", "least_change_taken_as_resolved": "27%"}, "mean bond length": {"bar": "missed, with an error in a change of 2.7% among films, against a bar of 2% and 22% for predicting no change", "least_change_taken_as_resolved": "4%"}, "mean coordination number": {"bar": "missed, with an error in a change of 13% (15% among films), against a bar of 10% and 69% for predicting no change", "least_change_taken_as_resolved": "17%"}}, "failed": {"refractive index": "an error in a change of 76%, against a bar of 3.5% and 18% for predicting no change"}}, "atoms_in_the_cell": {"N": 34, "Si": 64}, "density_g_per_cm3": 2.564, "youngs_modulus_gpa": 164.025, "mean_coordination": 3.653, "mean_bond_length_angstrom": 2.019, "formation_energy_ev_per_atom": -0.493, "pressure_gpa": -0.509, "bulk_modulus_gpa": 103.625, "shear_modulus_gpa": 66.343, "hse06_gap_between_levels_at_gamma_ev": 0.469, "failures": ["It gave no response to a field. Its ε∞ was very uneven or far too large, as a level in the gap can make it, and is left out."], "structure_from_the_learned_potential": {"cubic_cell_side_angstrom": 11.377, "positions_angstrom": {"N": [[0.483, 0.325, 3.88], [5.076, 9.808, 5.294], [5.33, 1.298, 2.49], [5.879, 6.827, 2.492], [10.292, 5.441, 4.89], [8.978, 4.55, 2.405], [5.11, 1.335, 5.252], [7.596, 5.765, 4.366], [5.089, 8.356, 0.241], [9.349, 7.857, 5.948], [4.42, 11.111, 0.415], [0.693, 9.117, 2.733], [9.779, 7.346, 3.101], [3.876, 9.891, 9.487], [7.342, 8.512, 4.191], [9.665, 10.003, 4.006], [9.278, 5.376, 7.369], [4.274, 2.474, 0.11], [6.178, 3.955, 1.685], [5.531, 9.774, 2.545], [3.364, 8.005, 2.636], [0.566, 9.48, 5.49], [2.465, 9.119, 0.454], [7.22, 0.004, 4.101], [2.953, 10.886, 2.727], [2.84, 7.683, 5.29], [7.255, 2.85, 3.955], [4.516, 0.469, 7.443], [1.828, 7.667, 9.572], [2.632, 11.367, 5.531], [2.062, 9.291, 7.396], [0.435, 6.957, 6.954], [1.077, 6.484, 3.519], [0.493, 7.172, 0.841]], "Si": [[6.342, 9.894, 4.062], [8.904, 3.732, 6.774], [7.315, 4.184, 5.124], [2.207, 0.529, 3.933], [1.393, 10.636, 6.538], [3.792, 0.979, 10.752], [2.847, 3.494, 0.011], [5.208, 4.426, 5.949], [7.181, 2.511, 8.108], [2.746, 6.836, 3.795], [9.05, 8.442, 4.311], [5.57, 5.464, 10.301], [10.646, 1.032, 10.062], [10.654, 1.591, 4.168], [5.075, 2.119, 6.853], [10.226, 4.228, 1.197], [1.832, 3.154, 9.337], [11.031, 0.594, 7.69], [3.88, 4.734, 3.985], [1.462, 1.498, 10.947], [7.436, 4.074, 9.815], [0.003, 10.068, 4.001], [2.313, 9.355, 2.182], [3.199, 3.542, 7.509], [9.6, 3.206, 10.54], [8.857, 0.038, 4.653], [4.583, 11.167, 2.105], [5.124, 5.27, 2.107], [0.483, 6.862, 8.722], [9.745, 7.646, 9.581], [0.3, 3.279, 2.779], [7.708, 3.394, 2.349], [7.382, 0.258, 8.879], [10.21, 6.412, 6.314], [2.979, 8.67, 8.659], [4.707, 7.493, 7.688], [5.648, 2.391, 1.121], [8.619, 8.781, 11.353], [4.689, 5.261, 8.054], [4.991, 8.208, 1.98], [0.082, 7.515, 2.514], [6.416, 7.032, 4.145], [6.502, 7.723, 10.746], [7.858, 1.862, 0.517], [4.564, 8.097, 5.522], [8.292, 5.978, 8.679], [3.988, 9.593, 11.153], [9.158, 5.77, 3.61], [1.562, 3.622, 5.79], [8.847, 8.727, 7.408], [2.429, 2.843, 3.702], [8.911, 11.026, 7.102], [4.327, 11.267, 5.857], [4.86, 11.306, 8.987], [8.672, 11.225, 10.86], [10.908, 2.51, 6.341], [1.948, 7.532, 11.321], [6.86, 7.898, 8.408], [0.472, 5.033, 4.282], [1.443, 8.183, 6.193], [6.239, 1.443, 3.981], [0.158, 4.721, 9.609], [10.828, 6.07, 11.37], [3.581, 5.665, 0.326]]}}, "structure_relaxed_by_dft": {"cubic_cell_side_angstrom": 11.377, "positions_angstrom": {"N": [[0.48, 0.325, 3.893], [5.089, 9.813, 5.299], [5.34, 1.305, 2.486], [5.876, 6.844, 2.513], [10.297, 5.448, 4.89], [9.015, 4.516, 2.42], [5.084, 1.338, 5.248], [7.605, 5.771, 4.352], [5.018, 8.33, 0.283], [9.394, 7.861, 5.926], [4.421, 11.11, 0.426], [0.677, 9.122, 2.722], [9.776, 7.346, 3.076], [3.907, 9.899, 9.503], [7.353, 8.523, 4.199], [9.669, 10.007, 4.013], [9.289, 5.379, 7.363], [4.284, 2.485, 0.122], [6.218, 3.968, 1.672], [5.519, 9.777, 2.561], [3.334, 8.011, 2.666], [0.607, 9.476, 5.479], [2.446, 9.122, 0.464], [7.218, 0.023, 4.108], [2.951, 10.893, 2.731], [2.896, 7.664, 5.33], [7.232, 2.864, 3.984], [4.497, 0.468, 7.449], [1.897, 7.658, 9.572], [2.628, 11.362, 5.535], [2.069, 9.302, 7.415], [0.471, 6.953, 6.948], [1.071, 6.505, 3.546], [0.483, 7.161, 0.824]], "Si": [[6.352, 9.908, 4.068], [8.903, 3.737, 6.755], [7.305, 4.205, 5.14], [2.209, 0.539, 3.939], [1.396, 10.642, 6.542], [3.807, 0.992, 10.762], [2.836, 3.496, 0.016], [5.205, 4.421, 5.949], [7.136, 2.558, 8.044], [2.746, 6.834, 3.822], [9.059, 8.441, 4.297], [5.501, 5.348, 10.251], [10.689, 1.006, 10.043], [10.652, 1.596, 4.186], [5.007, 2.15, 6.848], [10.273, 4.16, 1.215], [1.766, 3.168, 9.394], [11.049, 0.603, 7.681], [3.896, 4.74, 3.987], [1.459, 1.496, 10.993], [7.444, 4.1, 9.754], [0.007, 10.066, 4.002], [2.296, 9.365, 2.19], [3.136, 3.515, 7.574], [9.485, 3.089, 10.623], [8.857, 0.044, 4.66], [4.579, 11.179, 2.112], [5.148, 5.272, 2.125], [0.589, 6.827, 8.71], [9.818, 7.6, 9.51], [0.317, 3.262, 2.813], [7.718, 3.383, 2.395], [7.361, 0.321, 8.832], [10.242, 6.409, 6.314], [3.024, 8.686, 8.65], [4.787, 7.541, 7.751], [5.665, 2.399, 1.112], [8.218, 8.873, 10.656], [4.623, 5.285, 8.026], [4.954, 8.211, 2.03], [0.083, 7.51, 2.508], [6.432, 7.043, 4.166], [6.355, 7.551, 10.864], [7.865, 1.793, 0.595], [4.602, 8.121, 5.577], [8.337, 5.999, 8.692], [3.965, 9.605, 11.169], [9.171, 5.766, 3.603], [1.565, 3.63, 5.815], [8.967, 8.752, 7.388], [2.442, 2.84, 3.734], [8.92, 11.057, 7.085], [4.321, 11.268, 5.863], [4.873, 11.323, 8.988], [8.654, 11.273, 10.8], [10.91, 2.525, 6.347], [1.969, 7.514, 11.334], [6.97, 7.944, 8.454], [0.471, 5.03, 4.29], [1.483, 8.186, 6.197], [6.221, 1.457, 3.992], [0.09, 4.72, 9.546], [10.872, 5.982, 11.362], [3.59, 5.654, 0.362]]}}, "run_times": ["melt and quenches on learned NEPs in LAMMPS, and an anneal on PET-MAD-S 1.6, 6 runs (97 to 102 atoms): 2,183 to 4,368 s each on 4 vCPUs (AMD EPYC, Intel Xeon).", "r²SCAN+rVV10 relaxation in VASP, 6 runs (97 to 102 atoms): 259 to 634 s each on 16 vCPUs (AMD EPYC, Intel Xeon).", "r²SCAN response to a field in VASP, 4 runs (97 to 102 atoms): 1,248 to 2,437 s each on 16 vCPUs (AMD EPYC, Intel Xeon).", "r²SCAN response to a field in VASP (again, by damped steps, as the Born charges had missed their sum rule), 2 runs (97 to 98 atoms): 2,808 to 5,296 s each on 16 vCPUs (AMD EPYC, Intel Xeon).", "r²SCAN+rVV10 force constants in VASP, 4 runs (97 to 102 atoms): 536 to 776 s each on 16 vCPUs (AMD EPYC).", "r²SCAN+rVV10 elastic constants in VASP, 6 runs (97 to 102 atoms): 682 to 1,414 s each on 16 vCPUs (AMD EPYC, Intel Xeon).", "HSE06 levels in VASP, 4 runs (97 to 102 atoms): 80 to 152 s each on 16 vCPUs (AMD EPYC).", "r²SCAN optical spectrum in VASP, 4 runs (97 to 102 atoms): 374 to 688 s each on 16 vCPUs (AMD EPYC).", "r²SCAN response to a field in VASP (again, by damped steps, as the Born charges had missed their sum rule), with no result: 9,715 s on 16 vCPUs (AMD EPYC)."]}